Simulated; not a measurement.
{"formula": "CoNiPd4", "space_group": "Cmmm", "property": "plasma frequency and Fermi velocity", "method": {"name": "r²SCAN", "program": "The DFT code and BoltzTraP2 26.3.1", "known_error": "In our tests on 28 metals, its plasma frequencies missed the measured ones by 13% in the median and were mostly too high, most of all in the magnets Fe and FeSn, at 1.7 and 2.6 times the measured."}, "notes": ["BoltzTraP2 interpolated the bands from 7488 irreducible k-points. The sums over the Fermi surface are at 300 K, without spin–orbit coupling. The plasma frequency is Drude's, unscreened. All electrons are taken to have one mean free path λ, which isn't calculated. Correlations that make electrons heavier are left out.", "These are the figures of the magnetic order that is given, and can change much with that order.", "The remaining notes are on the crystal's structure and ground state.", "r²SCAN puts the magnetic metals Cr, Fe and Co too low in energy beside many of their compounds, so one that has been made can seem unstable, most of all where that element is among its competing phases.", "r²SCAN can give a metal moments that are too large, or that the real one lacks, and can choose the wrong order."], "structure": {"cell": {"a": 3.845, "b": 11.148, "c": 3.853}, "sites": [["Co", "2a", 0, 0, 0], ["Ni", "2c", 0.5, 0, 0.5], ["Pd", "4i", 0, 0.3433, 0], ["Pd", "4j", 0, 0.1581, 0.5]], "relaxed_in": "r²SCAN", "starting_structure": "a guess, made by putting other elements into another crystal's structure, and relaxing or resizing it with learned potentials"}, "values": {"plasma_frequency_eV": 5.68, "rms_fermi_velocity_1e5_m_per_s": 4.56, "resistivity_times_mean_free_path_1e-16_ohm_m2": 9.57, "lowest_plasma_frequency_eV": 5.15, "highest_plasma_frequency_eV": 6.13, "resistivity_times_mean_free_path_along_best_axis_1e-16_ohm_m2": 7.95, "resistivity_times_mean_free_path_along_worst_axis_1e-16_ohm_m2": 12.9, "spin_polarisation_of_current_percent": 43}, "ground_state": {"method": "r²SCAN", "program": "dft", "energy_above_hull_meV_per_atom": 3, "magnetic_order": "ferromagnetic"}, "notes_on_the_results": {"notes": ["The plasma frequency is 6.13 eV along a, 5.72 along c and 5.15 along b, with a root mean square of 5.68.", "The resistivity times λ is 7.95 × 10⁻¹⁶ Ω m² along a, 9.08 along c and 12.9 along b, with a harmonic mean of 9.57.", "The mean plasma frequency is 4.80 eV for the majority spin and 3.04 eV for the minority spin, which add in squares. In these sums the two spins have 0.15 and 0.67 states per eV and atom, with root-mean-square velocities of 9.11 and 2.70 × 10⁵ m/s. With one relaxation time, the current's spin polarisation is 43%, in favour of the majority spin."]}, "run_times": {"this_property": ["r²SCAN single point with band energies, 26 runs (6 atoms, 1,280 k-points, spin-polarised): from 19 s to 32 s (both of those: bands at 576 k-points) on 16 vCPUs (AMD EPYC), summing to 11 min.", "BoltzTraP2, band interpolation and Boltzmann transport, 4 runs (6 atoms, 14 bands): from 23 s (156 irreducible k-points) to 58 s (2,621 irreducible k-points) on 4 vCPUs (AMD EPYC), summing to 2.4 min.", "BoltzTraP2, band interpolation and Boltzmann transport (6 atoms, 14 bands, 7,488 irreducible k-points): 4.7 min on 32 vCPUs (AMD EPYC).", "Together these used 5.5 vCPU-hours."]}}